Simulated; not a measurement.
{"material": "amorphous SiO₂/largely crystalline HfO₂ with an oxide layer of 50% Eu and 50% Rb", "family": "dipole layers between amorphous silica and largely crystalline hafnia", "design": {"dopant": "Eu", "codopant": "Rb", "share": 50}, "added_cations_1e14_per_cm2": {"Eu": 3.63, "Rb": 3.63}, "method": "Learned potentials made this structure. NEP89 quenched the two films, and PET-MAD relaxed them, and then, with every mass set to 25 u, melted the middle of the stack at 5000 K, held it at 3200 K for 4.5 ps, cooled it to 1400 K in 9 ps and then to 100 K, and relaxed it. r²SCAN in VASP at 420 eV (PAW, Γ point, dipole correction) then relaxed it for up to 12 steps, towards 0.12 eV/Å. Atoms tagged 0 stayed where the potentials put them, and those tagged 2 moved as one body. A threshold shift is the vacuum step of a blank, which is the same stack with a layer of HfO₂, less this stack's. The learned potential is poor for open 4f shells, so it melted Y in place of Eu, and only the DFT relaxation tells the two apart. There Eu is trivalent, with its 4f electrons held in the core, so their levels are left out of the gap. Our DFT code has no PAW file of Eu, Gd or Yb with 4f in the core, so VASP calculated these cells. The undoped ones are our DFT code's.", "check_against_measurements": "This method missed its check: for six elements, differences between mean shifts were 0.32 V off, where 0.25 was allowed and predicting no change gives 0.44. That supports a large change's direction, and not its size. The other quantities are unchecked. No measured shift was compared for Eu. No measured shift was compared for Rb.", "limits": "There is no silicon channel, gate metal or fixed charge, and the layer was put at the interface by hand. The potentials have no explicit long-range electrostatics. PET-MAD's energies favour large dipoles more than r²SCAN's do, so it probably exaggerates differences between layers. The slab's free faces can set its gap. The melt's height is fixed by an assumed volume for each oxide, which the added thickness mostly repeats.", "note": "This is one small glass. Its step scatters from glass to glass by 0.6 to 1.2 V, depending on the layer, so only the mean of many is a prediction. A state's shares are of its weight inside VASP's PAW spheres, and another division would give other shares.", "zero_of_the_shifts": "The blank only adds HfO₂ to HfO₂, which should shift nothing, yet its vacuum step lies 0.26 ± 0.05 V from that of the stack with no layer, for an unknown cause. So the zero of these shifts is unsure by about that much, and those from the blank were mostly more negative than the measured ones.", "threshold_shift_of_all_cells_V": {"mean": -1.35, "standard_error": 0.097, "cells": 124, "mean_from_the_stack_with_no_layer": -1.085}, "r2SCAN": {"vacuum_step_hafnia_less_silica_eV": -0.418, "slab_gap_eV": 4.009, "highest_filled_state_shares": {"O": 0.91, "Si": 0.0, "Hf": 0.0, "Rb": 0.0, "Eu": 0.08}, "lowest_empty_state_shares": {"O": 0.16, "Si": 0.01, "Hf": 0.69, "Rb": 0.01, "Eu": 0.13}, "threshold_shift_V": -0.921, "largest_force_left_eV_per_angstrom": 0.166, "dopants": {"Eu": {"effective_coordination_number": 5.39, "oxygen_bond_angstrom": 2.28, "share_of_its_oxygens_on_Si": 0.37, "share_of_its_oxygens_on_Hf": 0.68}, "Rb": {"effective_coordination_number": 6.06, "oxygen_bond_angstrom": 2.983, "share_of_its_oxygens_on_Si": 0.69, "share_of_its_oxygens_on_Hf": 0.35}}, "Si_O_Si_bridges": 44, "oxygens_on_one_Si": 9, "O_O_bonds": 0}, "structure_from_the_learned_potentials": {"cell_angstrom": [10.5, 10.5, 30.0], "elements": "O Si O O O O Si O O O Si O O O Si O O Si O Si O Si O O O Si O Si Si O Si Si O O O O Si O O O O O Si O O O O O Si Si Si Si O O O O O O O O Si O O Si Si Si O O Si O Si O Hf O O O Hf Hf Hf O O O Hf Hf O O O Hf Hf O O Hf O O O O Hf O O Hf Hf Hf O O O O O O Hf O Hf O O O O O Hf O Hf Hf O Hf O Hf O O O O O O Hf O Hf O O O O O Hf Hf O O O O Rb O O Rb O O Eu O Rb O O Rb Eu O Eu Eu", "tags": "1010111101100101101110101000101111011100001000010010101001000001011011002222222111221221121211111221122211222111212121212121212122112212121112111111111111111111", "positions_angstrom": [[5.854, 1.574, 12.979], [9.276, 6.598, 9.043], [1.88, 10.263, 10.961], [2.996, 5.014, 5.326], [8.862, 3.174, 10.279], [7.475, 8.22, 12.292], [9.237, 6.818, 14.46], [9.836, 9.187, 11.214], [1.563, 6.036, 7.057], [8.84, 6.662, 10.607], [0.304, 0.052, 11.403], [9.256, 2.443, 7.611], [2.486, 1.594, 9.051], [5.65, 8.567, 14.479], [8.118, 1.306, 7.5], [7.861, 0.986, 11.47], [5.326, 4.022, 12.447], [5.619, 5.34, 8.597], [4.401, 0.909, 10.941], [3.08, 0.488, 10.115], [7.548, 6.782, 14.448], [3.418, 9.474, 7.58], [3.331, 2.667, 12.054], [8.483, 7.932, 8.525], [4.093, 9.056, 16.898], [4.455, 5.193, 6.029], [5.246, 6.572, 5.667], [1.819, 4.564, 6.394], [5.294, 9.512, 15.817], [4.248, 5.209, 7.687], [5.011, 2.395, 11.797], [0.004, 2.876, 10.276], [8.243, 2.794, 13.359], [9.759, 5.429, 15.013], [0.328, 7.123, 8.99], [5.404, 6.648, 12.64], [9.011, 7.869, 11.732], [0.846, 3.563, 11.501], [0.644, 3.569, 8.898], [4.739, 2.2, 7.743], [10.146, 8.079, 6.616], [4.772, 8.794, 7.004], [6.492, 7.567, 13.466], [6.522, 4.073, 8.078], [7.016, 1.912, 6.466], [3.622, 9.763, 9.183], [6.17, 6.789, 8.125], [8.03, 0.224, 14.07], [5.922, 2.996, 6.987], [5.887, 7.631, 6.752], [7.578, 2.114, 10.332], [8.675, 8.676, 7.099], [1.775, 4.049, 13.799], [8.685, 10.321, 7.148], [10.473, 1.25, 10.333], [0.257, 4.085, 6.291], [2.465, 3.141, 6.915], [9.775, 7.143, 12.952], [2.119, 8.528, 7.433], [7.323, 1.287, 8.914], [10.026, 3.853, 7.744], [3.101, 0.407, 6.847], [5.366, 3.873, 5.727], [4.811, 5.365, 11.753], [0.922, 7.451, 7.496], [7.531, 1.366, 13.076], [6.118, 2.736, 10.58], [9.201, 5.213, 8.144], [2.316, 3.925, 12.313], [5.327, 5.506, 10.182], [3.167, 1.871, 7.595], [7.318, 8.254, 6.262], [9.646, 2.344, 23.144], [8.291, 9.348, 24.605], [3.041, 5.844, 24.615], [8.291, 5.844, 24.606], [9.659, 5.843, 23.137], [6.99, 4.091, 24.244], [9.659, 9.345, 23.136], [9.385, 8.003, 18.887], [4.72, 0.442, 15.442], [9.416, 9.308, 21.047], [1.744, 7.594, 24.244], [6.996, 7.594, 24.236], [9.472, 5.597, 20.921], [8.233, 0.608, 22.654], [5.841, 2.346, 24.672], [8.149, 0.608, 20.599], [8.124, 7.638, 20.405], [2.983, 4.086, 22.663], [6.845, 2.0, 20.084], [1.736, 0.596, 24.252], [9.616, 3.529, 18.664], [1.713, 0.279, 15.701], [6.758, 7.416, 18.621], [1.703, 2.59, 20.356], [3.155, 0.539, 16.937], [0.589, 2.344, 24.674], [5.512, 4.092, 22.86], [3.018, 0.586, 20.429], [3.158, 4.026, 20.562], [4.407, 5.844, 23.142], [0.263, 4.092, 22.861], [5.851, 5.849, 24.664], [7.066, 2.053, 17.317], [1.664, 5.334, 20.149], [2.995, 7.596, 22.66], [5.511, 0.598, 22.86], [4.395, 2.346, 23.151], [4.204, 2.268, 20.992], [0.363, 9.487, 19.4], [6.83, 6.045, 20.798], [5.852, 9.343, 24.666], [1.506, 7.904, 18.966], [5.522, 7.596, 22.848], [9.543, 0.694, 19.217], [6.99, 0.597, 24.243], [6.987, 9.456, 20.102], [4.406, 9.346, 23.144], [0.181, 3.936, 20.257], [3.032, 2.347, 24.632], [2.737, 7.638, 20.462], [8.234, 4.085, 22.656], [5.495, 2.52, 18.471], [0.6, 5.848, 24.668], [4.154, 9.288, 20.799], [3.04, 9.347, 24.616], [4.207, 4.272, 18.925], [0.263, 0.598, 22.861], [2.982, 0.608, 22.665], [5.488, 5.896, 19.347], [4.171, 7.45, 18.997], [1.738, 4.091, 24.251], [8.283, 2.346, 24.623], [9.662, 8.094, 15.366], [0.274, 7.595, 22.851], [9.389, 2.488, 21.117], [8.246, 7.596, 22.65], [5.342, 9.099, 18.804], [9.008, 1.826, 17.507], [1.649, 9.5, 20.938], [0.599, 9.342, 24.667], [6.598, 4.353, 18.651], [9.918, 2.192, 15.794], [6.27, 9.384, 10.058], [0.309, 0.539, 12.914], [4.136, 5.88, 21.03], [5.757, 3.419, 15.105], [4.603, 0.523, 18.908], [9.238, 10.332, 16.952], [7.759, 4.03, 20.472], [3.16, 5.259, 11.759], [1.576, 6.041, 16.91], [3.976, 2.342, 17.164], [6.464, 9.488, 16.955], [3.176, 10.44, 13.373], [10.119, 10.499, 14.954], [1.945, 0.257, 18.694], [10.14, 3.505, 14.096], [8.327, 8.425, 17.073]]}, "structure_after_r2SCAN": {"cell_angstrom": [10.5, 10.5, 30.0], "elements": "O Si O O O O Si O O O Si O O O Si O O Si O Si O Si O O O Si O Si Si O Si Si O O O O Si O O O O O Si O O O O O Si Si Si Si O O O O O O O O Si O O Si Si Si O O Si O Si O Hf O O O Hf Hf Hf O O O Hf Hf O O O Hf Hf O O Hf O O O O Hf O O Hf Hf Hf O O O O O O Hf O Hf O O O O O Hf O Hf Hf O Hf O Hf O O O O O O Hf O Hf O O O O O Hf Hf O O O O Rb O O Rb O O Eu O Rb O O Rb Eu O Eu Eu", "tags": "1010111101100101101110101000101111011100001000010010101001000001011011002222222111221221121211111221122211222111212121212121212122112212121112111111111111111111", "positions_angstrom": [[5.842, 1.426, 12.979], [9.276, 6.598, 9.043], [1.904, 10.294, 11.018], [2.996, 5.014, 5.326], [8.881, 3.121, 10.304], [7.564, 8.073, 12.372], [9.357, 6.409, 14.378], [9.916, 9.14, 11.354], [1.563, 6.036, 7.057], [8.859, 6.645, 10.603], [0.323, 0.064, 11.454], [9.256, 2.443, 7.611], [2.486, 1.594, 9.051], [5.802, 8.135, 14.639], [8.118, 1.306, 7.5], [7.86, 0.875, 11.434], [5.332, 3.908, 12.479], [5.619, 5.34, 8.597], [4.462, 0.835, 10.912], [3.094, 0.488, 10.127], [7.667, 6.384, 14.327], [3.418, 9.474, 7.58], [3.356, 2.579, 11.939], [8.483, 7.932, 8.525], [4.074, 8.476, 16.981], [4.455, 5.193, 6.029], [5.246, 6.572, 5.667], [1.819, 4.564, 6.394], [5.29, 9.005, 15.963], [4.248, 5.209, 7.687], [5.037, 2.299, 11.797], [0.024, 2.841, 10.274], [8.209, 2.589, 13.395], [9.851, 4.985, 14.835], [0.328, 7.123, 8.99], [5.469, 6.517, 12.606], [9.093, 7.778, 11.785], [0.892, 3.493, 11.493], [0.644, 3.569, 8.898], [4.739, 2.2, 7.743], [10.146, 8.079, 6.616], [4.772, 8.794, 7.004], [6.604, 7.295, 13.483], [6.522, 4.073, 8.078], [7.016, 1.912, 6.466], [3.622, 9.763, 9.183], [6.17, 6.789, 8.125], [8.024, -0.033, 13.97], [5.922, 2.996, 6.987], [5.887, 7.631, 6.752], [7.6, 2.061, 10.351], [8.675, 8.676, 7.099], [1.893, 3.781, 13.836], [8.685, 10.321, 7.148], [10.476, 1.206, 10.323], [0.257, 4.085, 6.291], [2.465, 3.141, 6.915], [9.892, 6.97, 12.928], [2.119, 8.528, 7.433], [7.323, 1.287, 8.914], [10.026, 3.853, 7.744], [3.101, 0.407, 6.847], [5.366, 3.873, 5.727], [4.828, 5.249, 11.762], [0.922, 7.451, 7.496], [7.516, 1.17, 13.062], [6.152, 2.693, 10.609], [9.201, 5.213, 8.144], [2.354, 3.817, 12.322], [5.31, 5.43, 10.18], [3.167, 1.871, 7.595], [7.318, 8.254, 6.262], [9.656, 1.633, 23.198], [8.302, 8.637, 24.659], [3.051, 5.133, 24.669], [8.301, 5.132, 24.66], [9.669, 5.132, 23.192], [7.0, 3.38, 24.298], [9.669, 8.634, 23.19], [9.337, 7.394, 18.932], [4.692, -0.096, 15.552], [9.426, 8.642, 21.105], [1.754, 6.882, 24.299], [7.006, 6.883, 24.29], [9.558, 4.827, 21.018], [8.243, -0.103, 22.708], [5.852, 1.635, 24.727], [8.213, -0.035, 20.641], [8.062, 7.075, 20.447], [2.993, 3.375, 22.718], [6.91, 1.284, 19.987], [1.747, -0.115, 24.306], [9.602, 2.856, 18.774], [1.707, -0.214, 15.723], [6.694, 6.817, 18.664], [1.762, 1.842, 20.434], [3.112, -0.041, 17.015], [0.599, 1.633, 24.728], [5.522, 3.38, 22.914], [2.996, -0.036, 20.494], [3.201, 3.333, 20.636], [4.417, 5.133, 23.196], [0.273, 3.38, 22.916], [5.861, 5.138, 24.718], [7.034, 1.521, 17.249], [1.694, 4.551, 20.153], [3.005, 6.885, 22.714], [5.521, -0.113, 22.914], [4.405, 1.634, 23.205], [4.236, 1.585, 21.08], [0.386, 8.796, 19.498], [6.864, 5.427, 20.802], [5.862, 8.632, 24.72], [1.465, 7.174, 19.105], [5.532, 6.885, 22.902], [9.536, -0.04, 19.193], [7.0, -0.114, 24.297], [6.976, 8.819, 20.189], [4.416, 8.635, 23.198], [0.22, 3.207, 20.348], [3.043, 1.636, 24.687], [2.764, 6.991, 20.547], [8.244, 3.374, 22.71], [5.499, 1.893, 18.45], [0.61, 5.136, 24.723], [4.164, 8.622, 20.854], [3.05, 8.636, 24.67], [4.249, 3.595, 19.014], [0.273, -0.113, 22.915], [2.992, -0.103, 22.719], [5.484, 5.265, 19.394], [4.146, 6.804, 19.061], [1.748, 3.38, 24.305], [8.293, 1.635, 24.678], [9.741, 7.605, 15.399], [0.284, 6.884, 22.905], [9.419, 1.718, 21.174], [8.256, 6.885, 22.705], [5.297, 8.485, 18.914], [8.948, 1.219, 17.54], [1.672, 8.834, 21.009], [0.609, 8.63, 24.721], [6.589, 3.763, 18.626], [9.903, 1.684, 15.887], [6.26, 9.271, 10.152], [0.288, 0.644, 12.948], [4.155, 5.193, 21.087], [5.986, 3.261, 15.183], [4.559, -0.085, 18.976], [9.104, 9.803, 16.87], [7.788, 3.365, 20.471], [3.176, 5.179, 11.806], [1.579, 5.34, 16.999], [3.926, 1.748, 17.232], [6.425, 9.002, 17.136], [3.237, 10.467, 13.427], [10.103, 9.994, 14.928], [1.931, -0.445, 18.75], [10.268, 2.935, 14.093], [8.27, 7.812, 17.083]]}, "run_times": ["melt and quench of 2 cells with the learned potential PET-MAD, 64 runs (160 atoms): 1,997 to 6,272 s each on 4 vCPUs (AMD EPYC, Intel Xeon).", "r²SCAN relaxation in VASP, 124 runs (160 atoms): 859 to 5,820 s each on 16 vCPUs (AMD EPYC, Intel Xeon).", "HSE06 single point in VASP, 4 runs (160 atoms): 1,174 to 1,704 s each on 16 vCPUs (AMD EPYC).", "r²SCAN relaxation in VASP, with no result as it passed its time limit: 24,004 s on 16 vCPUs (AMD EPYC)."]}